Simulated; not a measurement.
{"formula": "K3AgMo2O8", "space_group": "P-3m1", "property": "Bader charges", "method": {"name": "r²SCAN, with Bader's analysis of the density", "program": "our DFT code", "known_error": "In our tests on over 100 crystals, our DFT code's and VASP's mean charges of an element differed by 0.01 e in the median, and by about 0.3 e at most, in perchlorates, where our DFT code's match a calculation with all the electrons."}, "notes": ["A Bader charge is not an oxidation state: in a salt it's usually smaller, and in an alloy it also counts how the atoms share the space.", "Our own script averages the atoms' charges, and gives any maximum of the density on a bond between two like atoms of a non-metal or metalloid to those atoms.", "The remaining notes are on the crystal's structure and ground state.", "r²SCAN puts Cu's and Ag's filled d levels too high, so such a compound's gap is typically 0.8 to 1.5 eV too narrow, and can close."], "structure": {"cell": {"a": 6.003, "c": 7.698}, "sites": [["K", "1a", 0, 0, 0], ["K", "2d", "1/3", "2/3", 0.3512], ["Ag", "1b", 0, 0, 0.5], ["Mo", "2d", "1/3", "2/3", 0.7938], ["O", "2d", "1/3", "2/3", 0.0218], ["O", "6i", 0.1747, 0.8253, 0.7087]], "relaxed_in": "r²SCAN", "starting_structure": "a calculated one from the Alexandria database"}, "values": {"mean_charges_e": {"K": 0.88, "Ag": 0.77, "Mo": 2.65, "O": -1.09}, "mean_basin_volumes_Å3": {"K": 19.7, "Ag": 18.3, "Mo": 11.1, "O": 17.6}}, "ground_state": {"method": "r²SCAN", "program": "our DFT code", "energy_above_hull_meV_per_atom": 14, "magnetic_order": "none"}, "run_times": {"this_property": ["Our DFT code, r²SCAN single point with Bader charges (14 atoms, 144 k-points): 13 s on 4 vCPUs (Intel Xeon)."]}}